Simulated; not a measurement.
{"formula": "GaSn2Sb", "space_group": "I-42d", "property": "orbital make-up of the electronic states", "method": {"name": "r²SCAN+rVV10, with Löwdin's projections of the states", "program": "our DFT code", "known_error": "In our tests on 61 crystals, our DFT code and VASP agreed within 0.05 eV on a centre and 1 point on a share nine times in ten, but another choice of orbitals often changes a share by 10 to 60% of itself, and typically moves a centre by 0.1 eV, or by 0.3 for an early metal's d and 0.7 for a metal's p."}, "notes": ["Our DFT code projects the states on free atoms' orbitals, made orthogonal by Löwdin's method, and our own script averages over energy, so counts and shares are approximate.", "A shell's centre is the mean energy of the middle 80% of its filled states, over all its element's atoms, and its marks are the means around their 10% and 90% points. Its count includes its share of the bonds, so a formally empty shell has one too.", "Energies are from the Fermi level, and states are counted down to −17 eV. A shell may have gaps between its marks, so its centre is a mean and needn't be a level. Weight in a distant band can pull a mark far out, and the centre too.", "Densities of states are of both spins, and are converged to about 5%, except beside narrow peaks and in dips. Those at the Fermi level are averaged over about 0.1 eV, so beside a steep edge they take in its tail.", "The rest of the states lies in shells that aren't named, such as most elements' outer s, or in no orbital, as between the atoms.", "These states are calculated without spin–orbit coupling, which would split Sb 5p and Sn 5p."], "caution": "The crystal's structure or ground state is in some doubt; see the notes after the results.", "values": {"filled_shells": {"Ga 4s": {"electrons_per_atom": 1.1, "centre_eV": -7.05, "lower_mark_eV": -9.5, "upper_mark_eV": -3.7}, "Ga 4p": {"electrons_per_atom": 2.2, "centre_eV": -3.31, "lower_mark_eV": -8.3, "upper_mark_eV": -1.0}, "Sn 5s": {"electrons_per_atom": 1.3, "centre_eV": -7.83, "lower_mark_eV": -10.7, "upper_mark_eV": -4.0}, "Sn 5p": {"electrons_per_atom": 2.5, "centre_eV": -3.28, "lower_mark_eV": -8.3, "upper_mark_eV": -1.1}, "Sb 5s": {"electrons_per_atom": 1.6, "centre_eV": -10.01, "lower_mark_eV": -11.3, "upper_mark_eV": -5.9}, "Sb 5p": {"electrons_per_atom": 3.3, "centre_eV": -3.32, "lower_mark_eV": -7.3, "upper_mark_eV": -1.4}}, "states_at_the_fermi_level_per_eV_per_atom": 0.007, "mean_states_per_eV_per_atom_in_ranges_from_the_fermi_level": {"−1.5 to 0 eV": 0.31, "−0.3 to 0 eV": 0.048, "0 to 0.3 eV": 0.009, "0 to 1.5 eV": 0.36}, "shares_at_the_fermi_level_percent": {"Sn 5p": 39, "Sb 5p": 31, "Ga 4p": 26, "Sn 5s": 2, "the rest": 2}, "states_at_the_fermi_level_per_eV_per_atom_of_its_element": {"Ga 4s": 0.0, "Ga 4p": 0.008, "Sn 5s": 0.0, "Sn 5p": 0.006, "Sb 5s": 0.0, "Sb 5p": 0.009}}, "structure": {"cell": {"a": 6.331, "c": 12.716}, "sites": [["Ga", "4a", 0, 0, 0], ["Sn", "8d", 0.2192, 0.25, 0.125], ["Sb", "4b", 0, 0, 0.5]], "relaxed_in": "r²SCAN+rVV10", "starting_structure": "a calculated one from the Alexandria database"}, "ground_state": {"method": "r²SCAN+rVV10", "program": "our DFT code", "energy_above_hull_meV_per_atom": 82, "magnetic_order": "none"}, "notes_on_the_results": {"notes": ["Within 1.5 eV of the Fermi level the density of states, per eV and atom and averaged over about 0.1 eV, is highest (0.73) at +1.30 eV. Within 1.5 eV of the Fermi level it is lowest (0.003) at +0.10 eV.", "The remaining notes are on the crystal's structure and ground state.", "The ground state's bands, in r²SCAN+rVV10, touch or overlap only slightly, and that functional can close a real gap."]}, "run_times": {"this_property": ["Our DFT code, r²SCAN+rVV10 single point with density of states (8 atoms, 6×6×6 k-mesh, 12×12×12 k-mesh for the density of states): 38 s on 16 vCPUs (AMD EPYC)."]}}